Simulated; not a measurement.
{"material": "amorphous SiO₂/largely crystalline HfO₂ with an oxide layer of 50% Dy and 50% Hg", "family": "dipole layers between amorphous silica and largely crystalline hafnia", "design": {"dopant": "Hg", "codopant": "Dy", "share": 50}, "added_cations_1e14_per_cm2": {"Dy": 3.63, "Hg": 3.63}, "method": "Learned potentials made this structure. NEP89 quenched the two films, and PET-MAD relaxed them, and then, with every mass set to 25 u, melted the middle of the stack at 5000 K, held it at 3200 K for 4.5 ps, cooled it to 1400 K in 9 ps and then to 100 K, and relaxed it. r²SCAN in our DFT code at 500 eV (PAW, Γ point, dipole correction) then relaxed it for up to 12 steps, towards 0.12 eV/Å. Atoms tagged 0 stayed where the potentials put them, and those tagged 2 moved as one body. The undoped stacks' and crystalline oxides' values were calculated beforehand in our DFT code, with the same PAW files. A threshold shift is the vacuum step of a blank, which is the same stack with a layer of HfO₂, less this stack's. The learned potential is poor for open 4f shells, so it melted Y in place of Dy, and only the DFT relaxation tells the two apart. There Dy is trivalent, with its 4f electrons held in the core, so their levels are left out of the gap.", "check_against_measurements": "This method missed its check: for six elements, differences between mean shifts were 0.32 V off, where 0.25 was allowed and predicting no change gives 0.44. That supports a large change's direction, and not its size. The other quantities are unchecked. Measured with Dy alone, in other stacks: about −0.25 V from a 1 nm cap, of which an unknown share reached the interface (Van Elshocht et al., Journal of Vacuum Science and Technology B 27, 209, 2009). No measured shift was compared for Hg.", "limits": "There is no silicon channel, gate metal or fixed charge, and the layer was put at the interface by hand. The potentials have no explicit long-range electrostatics. PET-MAD's energies favour large dipoles more than r²SCAN's do, so it probably exaggerates differences between layers. The slab's free faces can set its gap. The melt's height is fixed by an assumed volume for each oxide, which the added thickness mostly repeats.", "note": "This is one small glass. Its step scatters from glass to glass by 0.6 to 1.2 V, depending on the layer, so only the mean of many is a prediction. A state's shares are as our DFT code divides it among the atoms, and another division would give other shares.", "caution": "Some of these results are doubtful; see the notes after them.", "zero_of_the_shifts": "The blank only adds HfO₂ to HfO₂, which should shift nothing, yet its vacuum step lies 0.26 ± 0.05 V from that of the stack with no layer, for an unknown cause. So the zero of these shifts is unsure by about that much, and those from the blank were mostly more negative than the measured ones.", "r2SCAN": {"vacuum_step_hafnia_less_silica_eV": 0.414, "slab_gap_eV": 1.11, "highest_filled_state_shares": {"O": 0.96, "Si": 0.0, "Hf": 0.04, "Dy": 0.0, "Hg": 0.0}, "lowest_empty_state_shares": {"O": 0.53, "Si": 0.02, "Hf": 0.03, "Dy": 0.01, "Hg": 0.41}, "threshold_shift_V": -2.054, "largest_force_left_eV_per_angstrom": 0.934, "dopants": {"Dy": {"effective_coordination_number": 5.23, "oxygen_bond_angstrom": 2.255, "share_of_its_oxygens_on_Si": 0.35, "share_of_its_oxygens_on_Hf": 0.59}, "Hg": {"effective_coordination_number": 2.09, "oxygen_bond_angstrom": 2.057, "share_of_its_oxygens_on_Si": 0.29, "share_of_its_oxygens_on_Hf": 0.57}}, "Si_O_Si_bridges": 44, "oxygens_on_one_Si": 8, "O_O_bonds": 0}, "HSE06_on_that_structure": {"vacuum_step_hafnia_less_silica_eV": 0.405, "slab_gap_eV": 2.162}, "structure_from_the_learned_potentials": {"cell_angstrom": [10.5, 10.5, 29.0], "elements": "O O Si O Si O Si O O O O Si O Si O O Si O O O O O O Si O O O O Si O O O Si Si Si O O Si O O Si O Si O O Si Si O O Si O Si Si O Si Si O O O O O O O O O O O Si O O Si Si O O Hf Hf O O O Hf Hf O O O O Hf Hf O Hf O Hf Hf O O O O O O O Hf Hf O O O O O O O O O Hf Hf O O O Hf Hf O O Hf O Hf O O O O Hf O Hf Hf O Hf Hf O O O O O Hf O Hf O O O Dy Hg Hg O O O Dy O Hg Dy Hg O O O O Dy O O", "tags": "000011001110110101010000001100001000010110110011101011110100011001001010111221221112122122212111212211112111122112121222212221112221122212121221111111111111111111", "positions_angstrom": [[2.664, 7.051, 7.412], [5.564, 3.476, 7.883], [6.219, 0.589, 6.913], [2.446, 10.055, 8.823], [4.249, 5.259, 13.021], [7.447, 10.027, 10.164], [6.163, 3.412, 6.383], [1.375, 8.033, 5.379], [4.691, 1.086, 11.69], [6.573, 6.942, 10.006], [8.691, 6.236, 12.602], [8.824, 4.387, 7.201], [4.578, 5.266, 14.592], [5.065, 2.724, 11.732], [7.292, 1.156, 8.025], [0.59, 5.867, 11.422], [5.41, 6.345, 5.889], [4.018, 7.061, 9.807], [6.736, 7.254, 5.58], [9.82, 0.058, 9.158], [0.376, 8.959, 7.63], [8.032, 5.595, 7.881], [9.531, 3.603, 8.441], [0.558, 3.048, 8.463], [3.46, 4.846, 8.462], [6.916, 9.828, 6.179], [4.052, 3.691, 12.586], [6.533, 2.957, 12.38], [0.179, 8.973, 6.032], [4.008, 6.889, 5.195], [3.392, 2.081, 8.483], [5.607, 4.732, 5.565], [1.344, 6.286, 12.817], [7.649, 8.38, 6.371], [3.836, 6.4, 8.339], [9.908, 4.815, 6.06], [5.872, 1.86, 5.916], [1.17, 9.272, 11.949], [5.21, 6.528, 7.488], [0.772, 8.883, 10.404], [9.662, 2.808, 10.955], [7.77, 8.082, 7.981], [5.237, 7.261, 10.895], [9.114, 6.766, 9.933], [9.162, 8.438, 5.733], [3.307, 0.58, 7.861], [7.81, 6.82, 8.964], [0.203, 10.315, 12.653], [9.701, 2.446, 12.528], [0.934, 4.253, 5.955], [2.909, 6.064, 12.632], [4.21, 3.451, 8.747], [8.268, 0.611, 9.312], [4.284, 10.15, 13.813], [0.736, 9.71, 9.012], [4.218, 10.07, 12.19], [0.987, 2.714, 5.333], [4.81, 3.306, 10.239], [1.383, 4.032, 7.484], [1.86, 5.415, 5.321], [4.829, 0.07, 7.609], [0.614, 2.841, 10.096], [8.52, 1.942, 10.221], [2.594, 0.757, 6.406], [7.766, 3.491, 6.401], [9.002, 4.33, 11.055], [0.278, 0.039, 5.526], [2.464, 6.873, 5.792], [5.078, 8.776, 11.564], [0.528, 1.597, 7.715], [9.503, 5.87, 11.204], [1.073, 1.298, 6.185], [10.381, 3.085, 17.496], [0.77, 5.506, 14.077], [5.209, 4.111, 16.17], [2.51, 8.692, 23.384], [1.039, 8.695, 21.991], [9.081, 9.452, 14.942], [9.01, 8.703, 21.783], [2.512, 1.69, 23.384], [2.251, 10.159, 17.818], [10.236, 10.466, 20.275], [4.74, 2.385, 15.094], [1.364, 10.443, 23.805], [6.276, 2.803, 17.415], [2.511, 5.188, 23.382], [10.427, 3.441, 22.268], [0.125, 3.399, 20.173], [7.764, 5.194, 23.368], [3.809, 6.941, 23.754], [5.174, 6.942, 22.278], [2.791, 7.798, 20.007], [3.808, 10.441, 23.759], [5.478, 0.11, 20.136], [7.179, 4.246, 15.428], [3.64, 4.188, 17.458], [9.01, 1.692, 21.786], [7.508, 7.978, 19.519], [1.042, 5.191, 21.985], [5.172, 10.442, 22.281], [4.349, 5.059, 19.136], [9.553, 3.308, 15.033], [1.61, 1.26, 18.599], [1.287, 8.712, 18.973], [3.756, 8.696, 21.798], [8.622, 5.041, 17.894], [5.241, 3.437, 19.998], [3.757, 8.905, 18.641], [1.599, 9.675, 15.956], [6.286, 8.693, 21.985], [5.175, 3.441, 22.278], [6.356, 1.835, 19.166], [8.253, 2.24, 18.903], [6.288, 1.69, 21.992], [9.166, 7.905, 17.532], [10.429, 6.942, 22.267], [5.79, 9.038, 18.947], [9.061, 6.946, 23.736], [6.618, 10.44, 23.803], [7.763, 8.694, 23.37], [9.014, 5.194, 21.783], [3.408, 0.925, 15.128], [1.364, 3.442, 23.805], [9.059, 10.445, 23.746], [3.76, 1.689, 21.798], [1.661, 1.88, 14.949], [9.648, 8.719, 19.479], [2.488, 5.967, 19.359], [7.766, 1.691, 23.374], [10.426, 10.445, 22.271], [3.808, 3.438, 23.754], [8.368, 3.194, 16.861], [10.264, 1.718, 19.186], [6.288, 5.194, 21.984], [6.619, 3.446, 23.799], [1.366, 6.94, 23.799], [4.826, 7.034, 20.03], [9.059, 3.444, 23.739], [7.531, 6.706, 17.956], [3.76, 5.188, 21.798], [8.198, 9.754, 16.786], [1.042, 1.693, 21.989], [6.62, 6.944, 23.798], [3.85, 0.455, 16.92], [10.158, 1.051, 14.353], [6.565, 1.144, 14.396], [7.416, 0.077, 12.177], [9.609, 10.348, 17.986], [10.333, 6.953, 20.139], [2.681, 9.835, 11.807], [1.03, 3.974, 15.701], [5.777, 5.61, 17.775], [1.154, 7.676, 16.276], [0.234, 5.152, 18.926], [8.968, 7.883, 13.762], [1.102, 7.912, 12.885], [5.313, 6.124, 12.079], [6.731, 0.091, 18.026], [6.604, 8.29, 17.038], [8.187, 4.038, 13.445], [0.904, 5.787, 16.897], [8.331, 1.21, 15.975]]}, "structure_after_r2SCAN": {"cell_angstrom": [10.5, 10.5, 29.0], "elements": "O O Si O Si O Si O O O O Si O Si O O Si O O O O O O Si O O O O Si O O O Si Si Si O O Si O O Si O Si O O Si Si O O Si O Si Si O Si Si O O O O O O O O O O O Si O O Si Si O O Hf Hf O O O Hf Hf O O O O Hf Hf O Hf O Hf Hf O O O O O O O Hf Hf O O O O O O O O O Hf Hf O O O Hf Hf O O Hf O Hf O O O O Hf O Hf Hf O Hf Hf O O O O O Hf O Hf O O O Dy Hg Hg O O O Dy O Hg Dy Hg O O O O Dy O O", "tags": "000011001110110101010000001100001000010110110011101011110100011001001010111221221112122122212111212211112111122112121222212221112221122212121221111111111111111111", "positions_angstrom": [[2.664, 7.051, 7.412], [5.564, 3.476, 7.883], [6.219, 0.589, 6.913], [2.446, 10.055, 8.823], [4.253, 5.353, 12.878], [7.334, 10.223, 10.273], [6.163, 3.412, 6.383], [1.375, 8.033, 5.379], [4.558, 1.132, 11.53], [6.567, 6.984, 9.962], [8.789, 6.118, 12.551], [8.824, 4.387, 7.201], [4.45, 5.444, 14.455], [5.073, 2.71, 11.675], [7.292, 1.156, 8.025], [0.649, 5.901, 11.226], [5.41, 6.345, 5.889], [4.001, 7.081, 9.785], [6.736, 7.254, 5.58], [9.773, 0.0, 9.19], [0.376, 8.959, 7.63], [8.032, 5.595, 7.881], [9.531, 3.603, 8.441], [0.558, 3.048, 8.463], [3.46, 4.846, 8.462], [6.916, 9.828, 6.179], [4.118, 3.779, 12.475], [6.531, 2.719, 12.391], [0.179, 8.973, 6.032], [4.008, 6.889, 5.195], [3.392, 2.081, 8.483], [5.607, 4.732, 5.565], [1.415, 6.28, 12.624], [7.649, 8.38, 6.371], [3.836, 6.4, 8.339], [9.908, 4.815, 6.06], [5.872, 1.86, 5.916], [1.148, 9.265, 11.965], [5.21, 6.528, 7.488], [0.842, 8.886, 10.402], [9.708, 2.79, 10.902], [7.77, 8.082, 7.981], [5.232, 7.3, 10.836], [9.098, 6.788, 9.917], [9.162, 8.438, 5.733], [3.307, 0.58, 7.861], [7.8, 6.815, 8.943], [0.033, 10.241, 12.566], [9.7, 2.363, 12.446], [0.934, 4.253, 5.955], [2.978, 6.18, 12.335], [4.21, 3.451, 8.747], [8.259, 0.654, 9.31], [4.57, 10.275, 13.667], [0.741, 9.705, 9.009], [4.253, 10.112, 12.098], [0.987, 2.714, 5.333], [4.896, 3.34, 10.197], [1.383, 4.032, 7.484], [1.86, 5.415, 5.321], [4.829, 0.07, 7.609], [0.662, 2.818, 10.082], [8.552, 1.994, 10.144], [2.594, 0.757, 6.406], [7.766, 3.491, 6.401], [9.06, 4.308, 10.988], [0.278, 0.039, 5.526], [2.464, 6.873, 5.792], [5.049, 8.828, 11.432], [0.528, 1.597, 7.715], [9.565, 5.838, 11.112], [1.073, 1.298, 6.185], [10.35, 3.241, 17.218], [0.92, 5.376, 13.808], [5.129, 4.368, 16.038], [2.584, 8.86, 22.938], [1.113, 8.863, 21.544], [8.288, 9.676, 14.2], [9.084, 8.871, 21.337], [2.586, 1.858, 22.937], [2.108, 10.316, 17.387], [10.299, 10.583, 19.818], [4.523, 2.604, 14.846], [1.438, 10.611, 23.358], [6.242, 2.912, 17.055], [2.585, 5.356, 22.935], [10.501, 3.609, 21.822], [0.21, 3.568, 19.768], [7.838, 5.362, 22.922], [3.883, 7.109, 23.307], [5.248, 7.11, 21.832], [2.648, 8.061, 19.658], [3.882, 10.609, 23.313], [5.475, 0.269, 19.721], [7.148, 4.464, 15.186], [3.53, 4.369, 17.232], [9.084, 1.86, 21.34], [7.526, 8.158, 19.066], [1.116, 5.359, 21.539], [5.246, 10.61, 21.834], [4.257, 5.272, 18.935], [9.564, 3.415, 14.855], [1.531, 1.421, 18.148], [1.177, 8.838, 18.448], [3.83, 8.864, 21.352], [8.593, 5.205, 17.636], [5.261, 3.603, 19.602], [3.626, 9.178, 18.34], [1.313, 9.924, 15.496], [6.36, 8.862, 21.538], [5.249, 3.609, 21.831], [6.307, 1.98, 18.858], [8.222, 2.38, 18.551], [6.362, 1.858, 21.545], [8.98, 8.036, 16.845], [10.503, 7.111, 21.82], [5.658, 9.134, 18.61], [9.135, 7.114, 23.29], [6.692, 10.608, 23.356], [7.837, 8.862, 22.923], [9.088, 5.362, 21.337], [3.345, 1.017, 14.738], [1.438, 3.61, 23.358], [9.133, 10.613, 23.3], [3.834, 1.857, 21.351], [1.664, 2.059, 14.629], [9.58, 8.907, 19.076], [2.426, 6.221, 19.034], [7.84, 1.859, 22.928], [10.5, 10.613, 21.825], [3.882, 3.606, 23.307], [8.376, 3.46, 16.657], [10.225, 1.904, 18.898], [6.362, 5.362, 21.537], [6.693, 3.614, 23.353], [1.44, 7.108, 23.353], [4.819, 7.264, 19.574], [9.133, 3.612, 23.293], [7.461, 6.861, 17.549], [3.834, 5.356, 21.351], [7.949, 9.863, 16.43], [1.116, 1.862, 21.542], [6.694, 7.112, 23.351], [3.761, 0.49, 16.48], [10.277, 1.146, 14.261], [6.362, 1.653, 14.768], [7.785, -0.23, 12.23], [9.435, 10.445, 17.541], [10.336, 7.177, 19.706], [2.642, 9.918, 12.026], [1.122, 4.084, 15.548], [5.721, 5.71, 17.508], [1.054, 7.852, 15.872], [0.258, 5.364, 18.641], [8.708, 7.787, 13.588], [1.06, 7.877, 12.837], [5.405, 6.188, 12.027], [6.628, 0.24, 17.607], [6.356, 8.4, 16.727], [8.19, 4.009, 13.313], [0.793, 5.994, 16.562], [8.281, 1.281, 15.508]]}, "notes_on_the_results": {"known_limit": "Where our DFT code holds a lanthanide's 4f shell in the core, it uses pslibrary's PAW files with an added f projector. That projector was set by agreement with VASP, so a repeat in VASP isn't wholly independent. "}, "run_times": ["melt and quench of 2 cells with the learned potential PET-MAD, 64 runs (162 atoms): 2,277 to 5,205 s each on 4 vCPUs (AMD EPYC, Intel Xeon).", "r²SCAN relaxation in our DFT code, 122 runs (162 atoms): 187 to 1,549 s each on 16 vCPUs (AMD EPYC, Intel Xeon).", "HSE06 single point in our DFT code, 3 runs (162 atoms): 560 to 1,473 s each on 16 vCPUs (AMD EPYC, Intel Xeon)."]}